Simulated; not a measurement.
{"formula": "HoFeO3", "space_group": "Pnma", "property": "the electronic and static permittivities, Born charges and optical vibrations at Γ", "method": {"name": "the dielectric response, starting from the crystal as relaxed in r²SCANh", "program": "our DFT code", "run_in": "r²SCAN, with HSE06's ε∞", "as_run": ["A magnet's response isn't set up here in r²SCANh, so the crystal was relaxed again in r²SCAN. Its cell is then 0.4% larger, and its gap on the k-mesh is 1.70 eV."], "in_general": "Perturbation theory gives the electronic permittivity and, except in most magnets, the Born charges. Where it can't take the ground state's functional, another stands in. Harmonic vibrations give the ions' part. Against measurements, r²SCAN's electronic permittivity was typically 5% off (HSE06's 2%), at worst 31% high or 66% low, and the top frequency 3%. Across 120 crystals, r²SCAN's static permittivity was typically 4% off below 20, and 21% above. Our DFT code gives the electrons' response and force constants. A repeat uses VASP. Our own scripts take slopes where runs give only forces or Berry phases, impose symmetry and sum rules, find the modes, and apply Gonze and Lee's formulas.", "caveats": ["Our DFT code calculated the vibrations at Γ and the Born charges in r²SCAN, from the forces and the Berry phases with atoms moved, for the relaxed crystal, in its magnetic order. Perturbation theory here doesn't take that functional with spin, so the electronic permittivity is HSE06's, on the same structure. In our tests HSE06's electronic permittivity was 5% below the measured one in MnO, and 7 to 25% below PBEsol+U's in four oxides.", "Our PAW files hold the 4f electrons of Ho in the core, as those of a trivalent ion, so its 4f moments and levels are left out unless a method treats that shell by name."]}, "notes": ["A magnet's response isn't set up here in r²SCANh, so the crystal was relaxed again in r²SCAN. Its cell is then 0.4% larger, and its gap on the k-mesh is 1.70 eV.", "Our DFT code calculated the vibrations at Γ and the Born charges in r²SCAN, from the forces and the Berry phases with atoms moved, for the relaxed crystal, in its magnetic order. Perturbation theory here doesn't take that functional with spin, so the electronic permittivity is HSE06's, on the same structure. In our tests HSE06's electronic permittivity was 5% below the measured one in MnO, and 7 to 25% below PBEsol+U's in four oxides."], "values": {"electronic_permittivity": "4.97 (in HSE06, on the structure from r²SCAN)", "static_permittivity": 28.1, "refractive_index": "2.229 (in HSE06, on the structure from r²SCAN)", "birefringence": "0.054 (in HSE06, on the structure from r²SCAN)", "lowest_optical_vibration_at_Γ_in_cm⁻¹": "75 (in r²SCAN)", "highest_vibration_at_Γ_without_the_longitudinal_shift_in_cm⁻¹": "630 (in r²SCAN)", "highest_vibration_at_Γ_with_the_longitudinal_shift_in_cm⁻¹": 688}, "structure": {"cell": {"a": 5.571, "b": 7.563, "c": 5.232}, "sites": [["Ho", "4c", 0.071, 0.25, 0.4798], ["Fe", "4a", 0, 0, 0], ["O", "4c", 0.4585, 0.25, 0.615], ["O", "8d", 0.1946, 0.5588, 0.6918]], "relaxed_in": "r²SCANh", "starting_structure": "a measured one from the Crystallography Open Database"}, "notes_on_the_results": {"notes": ["Electronic permittivity ε∞, with the ions held: 5.09 along a, 4.85 along b and 4.96 along c, with a mean of 4.97. Well below the gap and above the vibrations, the mean gives a refractive index of 2.229, and the birefringence is 0.054.", "Born charges in e, as means over directions: Ho +3.84, Fe +4.31, O1 −2.73 (principal values −3.39, −2.82 and −1.98), O2 −2.71 (principal values −3.55, −2.40 and −2.18).", "Static permittivity, with the ions free and the cell held: 26.9 along a, 29.3 along b and 28.0 along c, with a mean of 28.1. Of the 23.1 that the ions add to the mean, 3.72 comes from the vibration at 237 cm⁻¹ (kinetic energy 65% Fe and 32% O), 3.47 from that at 233 cm⁻¹ (58% O and 36% Fe) and 3.19 from that at 307 cm⁻¹ (52% Fe and 46% O). The lowest vibration that adds 0.1 or more is at 109 cm⁻¹ (78% Ho and 19% Fe), and adds 0.13. The polar vibrations' mean frequency, weighted by what each adds and taken over inverse squares, is 224 cm⁻¹.", "Optical vibrations at Γ, without the longitudinal shift, run from 75 to 630 cm⁻¹, and number 57. The lowest one's kinetic energy is 79% Ho and 12% O, and the highest one's 100% O. With the field that a long polar wave brings, the highest frequency in any direction is 688 cm⁻¹, and that vibration's kinetic energy is 81% O and 15% Fe.", "For comparison, the crystal was relaxed again and calculated wholly in PBEsol, with a U of 3.5 eV on Fe. Its volume there is 0.3% smaller. That gives a mean electronic permittivity of 6.40 and a static one of 26.7, with the lowest vibration at 73 cm⁻¹."]}, "run_times": {"this_calculation": ["Our DFT code, r²SCAN single point (20 atoms, 54 k-points, spin-polarised): 36 s on 4 vCPUs (Intel Xeon).", "Our DFT code, r²SCAN single point (20 atoms, 180 k-points, spin-polarised): 21 s on 16 vCPUs (AMD EPYC).", "Our DFT code, r²SCAN relaxation (20 atoms, 54 k-points, spin-polarised, 5 steps): 27 s on 16 vCPUs (AMD EPYC).", "Our DFT code, r²SCAN single point with band energies, 2 runs (20 atoms, 180 k-points, spin-polarised): 33 s (bands at 10 k-points) and 38 s (bands at 102 k-points) on 16 vCPUs (Intel Xeon).", "Our DFT code, r²SCAN finite-difference Γ-point phonons with their ground state (20 atoms, 72 k-points, spin-polarised): 9.5 min on 16 vCPUs (Intel Xeon).", "Our DFT code, r²SCAN single point with Berry-phase polarisation, 18 runs (20 atoms, 144 k-points, spin-polarised): 73 s to 4.2 min each on 16 vCPUs, summing to 42 min.", "Our DFT code, HSE06 single point (20 atoms, 24 k-points, spin-polarised): 4.1 min on 16 vCPUs (Intel Xeon).", "Our DFT code, HSE06 DFPT permittivity and Born charges with their ground state (20 atoms, 24 k-points, spin-polarised): 9.9 min on 32 vCPUs (Intel Xeon).", "Our DFT code, PBEsol+U single point (20 atoms, 54 k-points, spin-polarised): 28 s on 4 vCPUs (Intel Xeon).", "Our DFT code, PBEsol+U single point (20 atoms, 200 k-points, spin-polarised): 23 s on 16 vCPUs (AMD EPYC).", "Our DFT code, PBEsol+U relaxation (20 atoms, 54 k-points, spin-polarised, 7 steps): 32 s on 16 vCPUs (AMD EPYC).", "Our DFT code, PBEsol+U single point with band energies, 2 runs (20 atoms, 200 k-points, spin-polarised): 18 s (bands at 5 k-points) and 35 s (bands at 101 k-points) on 16 vCPUs (AMD EPYC).", "Our DFT code, PBEsol+U DFPT Γ-point phonons, permittivity and Born charges with their ground state (20 atoms, 72 k-points, 288-point k-mesh for the field's response in a reduced basis, spin-polarised): 22 min on 16 vCPUs (AMD EPYC).", "Together these used 27 vCPU-hours."]}}